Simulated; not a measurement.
{"material": "amorphous SiO₂/largely crystalline HfO₂ with an oxide layer of Zr", "family": "dipole layers between amorphous silica and largely crystalline hafnia", "design": {"dopant": "Zr", "codopant": null, "share": 50}, "added_cations_1e14_per_cm2": {"Zr": 7.26}, "method": "Learned potentials made this structure. NEP89 quenched the two films, and PET-MAD relaxed them, and then, with every mass set to 25 u, melted the middle of the stack at 5000 K, held it at 3200 K for 4.5 ps, cooled it to 1400 K in 9 ps and then to 100 K, and relaxed it. r²SCAN at 500 eV (PAW, Γ point, dipole correction) then relaxed it for up to 12 steps, towards 0.12 eV/Å. Atoms tagged 0 stayed where the potentials put them, and those tagged 2 moved as one body. The undoped stacks' and crystalline oxides' values were calculated beforehand in the DFT code, with the same PAW files. A threshold shift is the vacuum step of a blank, which is the same stack with a layer of HfO₂, less this stack's.", "check_against_measurements": "This method missed its check: for six elements, differences between mean shifts were 0.32 V off, where 0.25 was allowed and predicting no change gives 0.44. That supports a large change's direction, and not its size. The other quantities are unchecked. No measured shift was compared for Zr.", "limits": "There is no silicon channel, gate metal or fixed charge, and the layer was put at the interface by hand. The potentials have no explicit long-range electrostatics. PET-MAD's energies favour large dipoles more than r²SCAN's do, so it probably exaggerates differences between layers. The slab's free faces can set its gap. The melt's height is fixed by an assumed volume for each oxide, which the added thickness mostly repeats.", "note": "This is one small glass. Its step scatters from glass to glass by 0.6 to 1.2 V, depending on the layer, so only the mean of many is a prediction. A state's shares are as the DFT code divides it among the atoms, and another division would give other shares.", "zero_of_the_shifts": "The blank only adds HfO₂ to HfO₂, which should shift nothing, yet its vacuum step lies 0.26 ± 0.05 V from that of the stack with no layer, for an unknown cause. So the zero of these shifts is unsure by about that much, and those from the blank were mostly more negative than the measured ones. This layer's mean shift is negative from the blank and positive from the stack with no layer, so the calculation doesn't show which way it moves a threshold.", "threshold_shift_of_all_cells_V": {"mean": -0.075, "standard_error": 0.065, "cells": 125, "mean_from_the_stack_with_no_layer": 0.199}, "r2SCAN": {"vacuum_step_hafnia_less_silica_eV": -1.6, "slab_gap_eV": 4.131, "highest_filled_state_shares": {"O": 0.95, "Si": 0.0, "Hf": 0.03, "Zr": 0.02}, "lowest_empty_state_shares": {"O": 0.35, "Si": 0.0, "Hf": 0.09, "Zr": 0.56}, "threshold_shift_V": 0.056, "largest_force_left_eV_per_angstrom": 0.391, "dopants": {"Zr": {"effective_coordination_number": 4.99, "oxygen_bond_angstrom": 2.071, "share_of_its_oxygens_on_Si": 0.42, "share_of_its_oxygens_on_Hf": 0.42}}, "Si_O_Si_bridges": 42, "oxygens_on_one_Si": 12, "O_O_bonds": 0}, "structure_from_the_learned_potentials": {"cell_angstrom": [10.5, 10.5, 29.0], "elements": "O Si Si Si O O O Si O O O O O O O Si O O Si Si O O Si O O Si O O Si O Si O Si O Si O O O Si O O O O O Si Si O O O Si O O O O Si O O Si O O O O O Si O Si O Si Si Si O O O O O Hf O Hf O O Hf Hf Hf Hf Hf O O O Hf O O O O Hf O Hf O O O O O O O O O O O O O Hf O Hf Hf O Hf Hf O O O O Hf Hf O O O Hf O O Hf O Hf Hf Hf O O O Hf O O O O Hf O O O O O O O O O O O O Zr O Zr Zr O Zr Zr Zr O Zr O Zr O O", "tags": "111010100110101011000100100011101000011111101111011010101000010100111010111121111111212121222221221212221222122122211111211122211122221122122121111111111111111111111111", "positions_angstrom": [[6.95, 7.111, 13.432], [7.733, 9.1, 10.144], [1.497, 9.112, 11.569], [6.634, 8.382, 7.361], [4.728, 0.566, 12.563], [3.826, 2.789, 8.676], [8.519, 0.002, 10.33], [9.465, 2.589, 8.129], [0.504, 2.255, 7.665], [4.774, 2.434, 16.426], [1.057, 8.438, 10.156], [0.215, 10.23, 7.623], [6.684, 8.857, 11.468], [9.564, 5.928, 5.942], [7.156, 1.975, 13.098], [0.152, 10.073, 5.987], [0.196, 4.225, 12.411], [6.429, 3.62, 11.185], [8.408, 1.641, 5.692], [4.251, 2.934, 7.136], [5.741, 6.997, 7.363], [1.602, 1.59, 16.301], [5.97, 5.375, 7.284], [7.142, 5.053, 6.22], [6.465, 6.255, 10.874], [5.689, 0.572, 5.954], [8.088, 7.968, 6.818], [10.138, 7.206, 8.252], [9.73, 1.121, 10.529], [2.416, 5.62, 12.183], [5.921, 4.851, 10.261], [8.391, 1.663, 7.327], [3.314, 3.444, 10.102], [6.766, 9.087, 8.803], [2.854, 0.858, 6.0], [1.548, 0.157, 5.328], [4.211, 0.313, 5.284], [0.705, 0.805, 9.816], [10.325, 7.411, 9.826], [4.956, 3.565, 13.505], [4.309, 4.722, 10.308], [5.961, 9.804, 14.862], [1.808, 4.062, 10.173], [4.683, 4.481, 6.837], [6.164, 7.322, 12.056], [1.822, 0.61, 15.036], [2.126, 8.111, 12.659], [9.202, 2.412, 9.692], [3.076, 2.492, 6.075], [6.386, 3.386, 12.803], [0.192, 6.064, 10.612], [6.43, 4.784, 8.72], [8.84, 7.935, 10.275], [9.149, 4.119, 7.732], [3.138, 6.881, 12.894], [2.651, 0.53, 7.61], [0.38, 10.275, 14.818], [9.586, 7.378, 6.719], [9.504, 0.503, 5.294], [8.792, 3.213, 5.293], [6.974, 1.133, 5.104], [3.328, 2.324, 11.269], [6.045, 9.573, 6.448], [3.23, 1.03, 12.251], [5.433, 1.809, 6.991], [8.686, 4.574, 6.239], [9.852, 1.599, 12.034], [9.895, 9.533, 13.68], [1.145, 4.984, 11.366], [1.196, 0.878, 8.244], [7.583, 4.371, 13.372], [10.424, 8.464, 5.821], [8.502, 2.647, 20.194], [1.451, 10.442, 20.041], [3.048, 2.748, 18.372], [8.273, 6.713, 18.615], [10.176, 1.268, 22.081], [3.205, 4.127, 19.79], [6.875, 2.523, 18.226], [0.112, 10.234, 17.95], [4.835, 1.594, 18.279], [10.224, 3.888, 19.695], [10.264, 9.242, 19.777], [6.573, 9.478, 19.882], [6.676, 5.046, 23.47], [1.435, 5.171, 20.017], [4.927, 8.998, 23.834], [4.999, 2.697, 20.087], [4.927, 7.63, 22.364], [3.248, 5.526, 18.138], [3.171, 3.796, 21.884], [6.676, 6.514, 22.075], [10.179, 3.796, 21.887], [10.175, 5.045, 23.473], [3.174, 1.267, 22.079], [8.42, 1.207, 18.128], [4.923, 3.749, 23.835], [1.428, 8.995, 23.836], [3.151, 8.007, 18.259], [10.175, 6.515, 22.08], [4.91, 0.035, 20.075], [1.428, 3.748, 23.847], [1.425, 0.938, 23.896], [8.426, 0.942, 23.895], [5.078, 7.693, 16.622], [8.422, 6.193, 23.893], [6.683, 3.794, 21.887], [4.927, 0.94, 23.888], [4.888, 7.951, 20.221], [4.926, 2.38, 22.363], [6.683, 9.044, 21.881], [1.519, 1.303, 18.42], [1.425, 7.63, 22.361], [1.424, 6.192, 23.894], [8.426, 7.632, 22.362], [1.476, 6.586, 18.5], [8.575, 5.155, 19.843], [10.115, 2.478, 18.011], [10.066, 7.732, 18.33], [1.39, 7.882, 20.165], [10.176, 10.292, 23.467], [3.211, 9.395, 19.778], [8.438, 10.436, 19.657], [0.106, 5.056, 17.886], [3.177, 6.516, 22.079], [6.678, 10.295, 23.466], [10.178, 9.044, 21.88], [3.252, 0.222, 18.179], [6.761, 3.962, 19.719], [8.162, 7.431, 16.483], [1.425, 2.383, 22.37], [8.428, 2.384, 22.368], [3.175, 10.291, 23.466], [8.431, 3.75, 23.845], [1.296, 2.581, 20.171], [10.02, 2.448, 14.918], [3.175, 5.044, 23.471], [6.679, 1.266, 22.076], [2.846, 9.886, 15.39], [4.927, 6.192, 23.897], [8.429, 8.998, 23.837], [4.941, 6.678, 18.584], [3.175, 9.043, 21.879], [2.357, 1.296, 13.639], [8.454, 7.929, 20.27], [5.968, 5.118, 15.59], [8.458, 10.175, 13.508], [1.295, 7.547, 16.53], [8.462, 10.186, 16.648], [0.087, 9.533, 12.231], [4.559, 7.329, 12.219], [2.238, 4.228, 15.584], [2.523, 10.33, 11.411], [9.401, 4.94, 15.266], [4.29, 3.97, 15.375], [4.951, 5.193, 20.029], [7.643, 5.865, 14.914], [3.182, 8.07, 15.991], [3.378, 6.722, 14.483], [10.032, 8.715, 16.416], [0.405, 3.805, 16.143], [9.329, 3.08, 13.269], [6.651, 5.488, 18.257], [6.683, 9.068, 16.527], [9.736, 8.142, 14.49], [6.539, 0.006, 13.155], [6.293, 0.032, 17.936], [6.696, 8.042, 18.492]]}, "structure_after_r2SCAN": {"cell_angstrom": [10.5, 10.5, 29.0], "elements": "O Si Si Si O O O Si O O O O O O O Si O O Si Si O O Si O O Si O O Si O Si O Si O Si O O O Si O O O O O Si Si O O O Si O O O O Si O O Si O O O O O Si O Si O Si Si Si O O O O O Hf O Hf O O Hf Hf Hf Hf Hf O O O Hf O O O O Hf O Hf O O O O O O O O O O O O O Hf O Hf Hf O Hf Hf O O O O Hf Hf O O O Hf O O Hf O Hf Hf Hf O O O Hf O O O O Hf O O O O O O O O O O O O Zr O Zr Zr O Zr Zr Zr O Zr O Zr O O", "tags": "111010100110101011000100100011101000011111101111011010101000010100111010111121111111212121222221221212221222122122211111211122211122221122122121111111111111111111111111", "positions_angstrom": [[7.007, 6.974, 13.481], [7.798, 9.112, 10.117], [1.777, 9.207, 11.242], [6.634, 8.382, 7.361], [5.056, 0.432, 12.241], [3.826, 2.789, 8.676], [8.462, 0.072, 10.405], [9.465, 2.589, 8.129], [0.504, 2.255, 7.665], [5.524, 1.839, 15.938], [1.236, 8.42, 9.94], [0.215, 10.23, 7.623], [6.871, 8.759, 11.483], [9.564, 5.928, 5.942], [7.308, 1.933, 13.123], [0.152, 10.073, 5.987], [0.252, 4.277, 12.464], [6.468, 3.553, 11.208], [8.408, 1.641, 5.692], [4.251, 2.934, 7.136], [5.741, 6.997, 7.363], [2.392, 1.588, 15.872], [5.97, 5.375, 7.284], [7.142, 5.053, 6.22], [6.742, 6.136, 10.894], [5.689, 0.572, 5.954], [8.088, 7.968, 6.818], [10.138, 7.206, 8.252], [9.747, 1.157, 10.56], [2.466, 5.705, 12.151], [6.025, 4.813, 10.282], [8.391, 1.663, 7.327], [3.405, 3.515, 10.076], [6.766, 9.087, 8.803], [2.854, 0.858, 6.0], [1.548, 0.157, 5.328], [4.211, 0.313, 5.284], [0.706, 0.813, 9.816], [10.436, 7.443, 9.787], [4.964, 3.334, 13.516], [4.401, 4.783, 10.304], [6.188, 9.605, 14.695], [1.879, 4.059, 10.249], [4.683, 4.481, 6.837], [6.358, 7.218, 12.034], [2.325, 0.553, 14.644], [2.409, 8.255, 12.374], [9.22, 2.429, 9.694], [3.076, 2.492, 6.075], [6.402, 3.28, 12.829], [0.26, 6.109, 10.616], [6.43, 4.784, 8.72], [9.005, 8.061, 10.262], [9.149, 4.119, 7.732], [3.331, 6.961, 12.653], [2.651, 0.53, 7.61], [0.809, 10.364, 14.514], [9.586, 7.378, 6.719], [9.504, 0.503, 5.294], [8.792, 3.213, 5.293], [6.974, 1.133, 5.104], [3.648, 2.363, 11.15], [6.045, 9.573, 6.448], [3.583, 0.956, 11.89], [5.433, 1.809, 6.991], [8.686, 4.574, 6.239], [9.847, 1.679, 12.054], [10.3, 9.604, 13.385], [1.193, 5.026, 11.394], [1.196, 0.878, 8.244], [7.506, 4.324, 13.471], [10.424, 8.464, 5.821], [9.37, 2.554, 19.753], [2.321, 10.371, 19.567], [3.978, 2.839, 17.703], [9.257, 6.58, 18.138], [11.05, 1.178, 21.604], [4.052, 4.054, 19.29], [7.753, 2.428, 17.74], [0.76, 10.536, 17.617], [5.765, 1.409, 17.834], [10.996, 3.904, 19.312], [11.082, 9.292, 19.342], [7.446, 9.325, 19.401], [7.55, 4.957, 22.993], [2.224, 5.084, 19.467], [5.801, 8.909, 23.357], [5.808, 2.588, 19.632], [5.801, 7.541, 21.887], [4.028, 5.54, 17.793], [4.045, 3.706, 21.407], [7.55, 6.424, 21.598], [11.053, 3.706, 21.41], [11.049, 4.955, 22.996], [4.048, 1.177, 21.602], [9.333, 1.069, 17.629], [5.797, 3.66, 23.358], [2.302, 8.905, 23.359], [4.152, 7.997, 17.719], [11.049, 6.425, 21.603], [5.781, -0.098, 19.6], [2.302, 3.659, 23.37], [2.299, 0.848, 23.42], [9.3, 0.852, 23.418], [6.1, 7.326, 16.046], [9.296, 6.103, 23.416], [7.557, 3.704, 21.41], [5.801, 0.85, 23.412], [5.766, 7.803, 19.74], [5.8, 2.291, 21.886], [7.557, 8.954, 21.404], [2.377, 1.313, 17.968], [2.299, 7.54, 21.884], [2.298, 6.102, 23.417], [9.3, 7.542, 21.885], [2.3, 6.595, 18.022], [9.298, 5.084, 19.519], [10.919, 2.644, 17.619], [10.892, 7.895, 17.89], [2.307, 7.828, 19.664], [11.05, 10.202, 22.99], [4.08, 9.308, 19.317], [9.257, 10.375, 19.236], [0.477, 5.352, 17.59], [4.051, 6.426, 21.602], [7.552, 10.206, 22.989], [11.052, 8.955, 21.403], [4.058, 0.2, 17.77], [7.618, 3.848, 19.213], [8.988, 7.37, 16.027], [2.299, 2.293, 21.893], [9.302, 2.295, 21.891], [4.049, 10.202, 22.989], [9.305, 3.66, 23.368], [2.244, 2.556, 19.665], [10.248, 2.382, 14.879], [4.049, 4.954, 22.994], [7.553, 1.176, 21.599], [3.324, 9.822, 14.931], [5.801, 6.102, 23.42], [9.303, 8.909, 23.36], [5.842, 6.547, 18.039], [4.049, 8.954, 21.402], [2.674, 1.203, 13.222], [9.31, 7.837, 19.805], [5.872, 4.729, 15.729], [8.736, 9.968, 13.456], [2.165, 7.62, 16.168], [9.286, 10.048, 16.218], [0.409, 9.788, 11.916], [4.752, 7.26, 11.919], [2.455, 4.305, 15.555], [2.867, 10.344, 10.931], [9.392, 4.821, 15.111], [4.4, 3.441, 15.503], [5.895, 5.055, 19.426], [7.513, 5.698, 15.091], [4.125, 8.156, 15.574], [3.782, 6.834, 14.19], [10.85, 8.61, 15.904], [0.597, 3.918, 15.898], [9.352, 3.153, 13.34], [7.645, 5.396, 17.577], [7.556, 8.944, 16.067], [10.494, 8.123, 14.017], [6.802, -0.036, 13.05], [7.207, -0.087, 17.508], [7.562, 7.931, 17.985]]}, "run_times": ["melt and quench of 2 cells with the learned potential PET-MAD, 64 runs (168 atoms): 2,068 to 5,684 s each on 4 vCPUs (AMD EPYC, Intel Xeon).", "r²SCAN relaxation, 127 runs (168 atoms): 86 to 1,013 s each on 16 vCPUs (AMD EPYC, Intel Xeon).", "HSE06 single point, 4 runs (168 atoms): 453 to 601 s each on 16 vCPUs (AMD EPYC)."]}